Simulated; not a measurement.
{"formula": "ScSe", "space_group": "P6_3/mmc", "property": "relaxed structure and formation energy", "method": {"name": "r²SCAN", "program": "dft", "known_error": "On compounds other than oxides and halides in our tests, it missed measured formation enthalpies by 0.06 eV per atom and volumes by 1.6% on average. Its competing phases and elements may have used one too. Put on one zero, their energies agreed within 0.13 meV per atom in nine of ten, but about one magnetic run in fifty ended in another state."}, "notes": ["A learned potential took the relaxation's first steps, and DFT finished it. No distortion of lower symmetry was looked for, except any that an order of spins or orbitals brings, so the crystal may be unstable against one.", "The hull is built from a list of measured and predicted phases of these elements, in the same method. Most of those were relaxed by a learned potential and then loosely by DFT, which in a few left the potential's cell as it was.", "In our tests the cohesive energies of 22 transition metals missed by 0.4 eV per atom on average, and a compound carries its elements' errors in proportion.", "The states at the Fermi level are averaged over about 0.1 eV.", "A label such as Se1 counts that element's sites, in the structure's order.", "The formation energy is relative to hcp Sc (ferromagnetic in r²SCAN, unlike the real metal; the moments lower it by about 40 meV per atom) and trigonal Se."], "values": {"formation_energy_eV_per_atom": -1.835, "energy_above_hull_meV_per_atom": 0, "cohesive_energy_eV_per_atom": 5.11, "band_gap_eV": 0.0, "states_at_fermi_level_per_eV_per_atom": 0.45, "unenhanced_sommerfeld_coefficient_mJ_per_K2_per_mol_of_atoms": 1.05, "density_g_per_cm3": 5.05, "volume_Å3_per_atom": 20.38, "magnetic_order": "none", "dimensions_of_bonding": 3, "is_polar": false, "nearest_neighbours_Å": {"Sc–Se": 2.68}, "neighbours": {"Sc": "6 Se (3 at 2.68 and 3 at 2.79 Å) and 1 Sc at 3.42 Å [ScSe₆ octahedron]", "Se1": "6 Sc at 2.68 Å", "Se2": "6 Sc at 2.79 Å"}, "lowest_mixture_of_other_formulas": [{"formula": "Sc5Se6", "space_group": "C2/m", "share_of_atoms": 0.688, "formation_energy_eV_per_atom": -1.941, "structure_is_from": "Alexandria"}, {"formula": "Sc3Se2", "space_group": "Pnma", "share_of_atoms": 0.312, "formation_energy_eV_per_atom": -1.449, "structure_is_from": "Alexandria"}], "energy_above_that_mixture_meV_per_atom": -48}, "measured": ["Measured on ScSe (Fm-3m): volume 20.09 Å³/atom (diffraction)."], "structure": {"cell": {"a": 3.82, "c": 12.897}, "sites": [["Sc", "4f", "1/3", "2/3", 0.6174], ["Se", "2a", 0, 0, 0], ["Se", "2c", "1/3", "2/3", 0.25]], "relaxed_in": "r²SCAN", "before_relaxation": {"source": "a calculated one from the Open Quantum Materials Database", "space_group": "P6_3/mmc", "cell": {"a": 3.811, "c": 12.9}, "sites": [["Sc", "4f", "1/3", "2/3", 0.6171], ["Se", "2a", 0, 0, 0], ["Se", "2c", "1/3", "2/3", 0.25]]}}, "notes_on_the_results": {"notes": ["Another structure of this formula, a measured one (COD 1537916) in space group Fm-3m, lies 33 meV per atom above the crystal.", "The relaxed crystal is itself among the listed phases, one built by analogy with a form of ScTe.", "No lower state came from starting with parallel spins."]}, "run_times": {"relaxation_and_ground_state": ["The learned potential PET-MAD, first guess at the structure, which DFT may not use (8 atoms): 12 s on 4 vCPUs (Intel Xeon).", "r²SCAN single point, 5 runs (8 atoms): from 6 s (243 k-points, light settings) to 11 s (676 k-points) on 4 vCPUs (AMD EPYC), summing to 38 s.", "r²SCAN relaxation (8 atoms, 300 k-points, 4 steps): 12 s on 4 vCPUs (AMD EPYC).", "r²SCAN single point with band energies (8 atoms, 300 k-points, bands at 123 k-points): 11 s on 4 vCPUs (AMD EPYC).", "Together these used 4.9 vCPU-minutes."]}}